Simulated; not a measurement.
{"material": "amorphous Ti₇₄Al₂₆ oxide", "family": "amorphous high-κ oxides", "design": {"base": "Ti", "second": "Al", "second_percent": 26, "third": null, "third_percent": 0, "fourth": null, "fourth_percent": 0, "nitrogen": 0}, "nominal_atomic_percent": {"Al": 9.06, "O": 65.16, "Ti": 25.78}, "method": "One cell of this glass, which learned potentials quenched from the melt and DFT then relaxed. One cell's values scatter about the glass's. Springs kept the hot anions from pairing. So fast a quench leaves more disorder than a real glass has, and the composition may really crystallise or unmix. VASP then calculated the cells in r²SCAN+rVV10 at one k-point, without spin. A cell counts as relaxed if no force is over 0.15 eV/Å. A learned potential proposes how the ions follow a strain or a field, and directions in which it slides are pinned. That can leave one cell's modulus a fifth too high. The moduli are Voigt's averages, an upper bound. Neighbours are counted within 1.32 times the cation's usual distance to its three nearest anions, and their means are over the cations. The mean bond length averages each kind of bond's median. The formation energy is from the elements' crystals and molecules, whose runs had their own cutoff and k-meshes, with no correction. The electrons' responses are plain r²SCAN's. The spectrum is of independent electrons on a finer mesh, with the empty bands raised by HSE06's shift. Tauc's line is fitted where α is 30,000 to 200,000 per cm, and no gap is given where it ends well below the cells' lowest transitions. The index is at 633 nm, from ε∞ in a finite field, with that spectrum's dispersion.", "check_against_measurements": {"summary": "Against measurements on dense films and bulk glasses of oxides and oxynitrides, this method's mean error, and its root-mean-square error in a change, were: density 1% low and 5% (45 cases); Young's modulus 18% low and 21% (29 cases); index 1% high and 3% (34 cases); dielectric constant κ 3% low and 37% (76 cases); Tauc gap 13% low and 23% (31 cases, and 1 with no value). Over amorphous materials of all sorts, they were 1% high and 2% for 50 bond lengths, and 1% high and 13% for 53 coordination numbers. No formation energy or thermal conductivity was compared.", "properties": {"density": {"bar": "met", "least_change_taken_as_resolved": "12%"}, "Young's modulus": {"bar": "missed, with an error in a change of 21% (23% among films), against a bar of 11% and 64% for predicting no change", "least_change_taken_as_resolved": "26%"}, "refractive index": {"bar": "missed, with an error in a change of 4.1% among films, against a bar of 3.5% and 19% for predicting no change", "least_change_taken_as_resolved": "7%"}, "dielectric constant κ": {"bar": "missed, with an error in a change of 37% (45% among films), against a bar of 15% and 90% for predicting no change", "least_change_taken_as_resolved": "57%"}, "Tauc gap": {"bar": "missed, with an error in a change of 23%, against a bar of 9% and 39% for predicting no change", "least_change_taken_as_resolved": "26%"}, "mean bond length": {"bar": "missed, with an error in a change of 2.7% among films, against a bar of 2% and 22% for predicting no change", "least_change_taken_as_resolved": "4%"}, "mean coordination number": {"bar": "missed, with an error in a change of 13% (15% among films), against a bar of 10% and 69% for predicting no change", "least_change_taken_as_resolved": "17%"}}}, "atoms_in_the_cell": {"Al": 8, "O": 64, "Ti": 26}, "density_g_per_cm3": 3.929, "youngs_modulus_gpa": 152.793, "mean_coordination": 5.794, "mean_bond_length_angstrom": 1.938, "formation_energy_ev_per_atom": -3.282, "bulk_modulus_gpa": 131.302, "shear_modulus_gpa": 58.494, "failures": [], "structure_from_the_learned_potential": {"cubic_cell_side_angstrom": 10.215, "positions_angstrom": {"Al": [[2.509, 2.248, 3.64], [2.353, 9.438, 3.415], [0.587, 7.24, 4.513], [8.451, 5.833, 4.781], [6.945, 5.741, 2.131], [8.055, 3.308, 2.781], [0.703, 9.922, 6.424], [9.563, 5.771, 1.066]], "O": [[6.901, 8.286, 3.33], [3.423, 6.762, 0.262], [3.824, 1.825, 2.419], [3.487, 1.954, 7.763], [4.939, 9.905, 7.176], [7.395, 5.157, 8.734], [3.38, 8.862, 4.744], [7.008, 8.115, 9.749], [3.81, 2.403, 4.859], [6.513, 2.445, 3.292], [4.517, 5.029, 6.048], [8.657, 9.766, 2.826], [2.897, 9.477, 1.702], [6.704, 0.198, 4.946], [1.75, 3.271, 9.82], [2.453, 3.859, 6.988], [10.076, 9.471, 8.002], [9.341, 7.115, 8.429], [4.029, 1.366, 0.028], [8.899, 7.543, 4.738], [10.007, 3.615, 7.287], [5.446, 6.104, 3.029], [5.781, 2.1, 6.161], [7.268, 4.179, 1.3], [6.633, 0.287, 1.102], [5.375, 7.589, 5.379], [7.621, 4.919, 3.605], [4.91, 10.031, 3.234], [9.705, 1.76, 9.588], [1.784, 0.846, 9.1], [1.313, 8.343, 9.808], [4.316, 9.225, 9.665], [9.153, 2.445, 4.058], [5.439, 6.97, 8.025], [3.388, 7.224, 2.67], [2.973, 4.491, 2.505], [9.726, 4.29, 2.095], [2.12, 6.087, 4.688], [7.715, 9.009, 6.687], [5.813, 6.009, 0.583], [2.417, 9.497, 7.274], [0.957, 6.282, 1.508], [9.661, 0.108, 5.068], [0.789, 8.169, 6.034], [8.262, 6.844, 1.549], [0.582, 0.298, 1.467], [8.231, 1.723, 6.701], [1.376, 3.381, 4.48], [0.867, 5.901, 7.366], [1.405, 2.713, 2.02], [2.984, 7.122, 7.276], [10.11, 5.577, 4.277], [8.85, 9.508, 0.103], [0.925, 1.457, 6.636], [5.453, 8.385, 1.464], [1.069, 8.281, 3.173], [1.603, 0.736, 3.868], [8.836, 1.982, 1.659], [7.897, 5.439, 6.4], [7.308, 0.255, 8.604], [5.324, 4.049, 8.1], [4.458, 4.028, 0.518], [9.711, 4.715, 9.833], [6.842, 2.489, 9.669]], "Ti": [[7.881, 1.167, 10.2], [7.394, 8.763, 1.479], [5.005, 7.983, 3.59], [0.447, 10.073, 9.967], [8.101, 9.181, 4.636], [6.738, 0.573, 6.833], [9.913, 0.844, 3.054], [4.081, 8.448, 6.386], [3.212, 2.791, 0.915], [5.219, 7.561, 9.815], [1.024, 7.679, 7.865], [4.574, 0.029, 1.333], [6.09, 5.495, 7.219], [5.427, 1.477, 4.175], [4.137, 5.72, 1.75], [8.27, 8.761, 8.45], [1.171, 4.608, 3.255], [6.25, 4.17, 9.91], [4.317, 3.164, 6.57], [2.601, 5.592, 6.314], [9.232, 5.204, 8.036], [1.577, 2.575, 8.04], [2.088, 7.676, 1.264], [3.492, 0.246, 8.524], [9.622, 2.313, 5.88], [0.091, 3.033, 0.645]]}}, "structure_relaxed_by_dft": {"cubic_cell_side_angstrom": 10.164, "positions_angstrom": {"Al": [[2.495, 2.247, 3.612], [2.606, 9.392, 3.433], [0.612, 7.233, 4.457], [8.408, 5.823, 4.747], [6.903, 5.679, 2.124], [8.011, 3.263, 2.759], [0.744, 9.866, 6.371], [9.516, 5.737, 1.062]], "O": [[6.843, 8.26, 3.329], [3.402, 6.759, 0.281], [3.848, 1.818, 2.405], [3.463, 1.954, 7.691], [4.925, 9.855, 7.127], [7.325, 5.218, 8.679], [3.407, 8.599, 4.856], [6.973, 8.065, 9.726], [3.79, 2.443, 4.824], [6.47, 2.404, 3.274], [4.462, 5.05, 5.986], [8.623, 9.709, 2.802], [2.862, 9.447, 1.61], [6.611, 0.178, 4.897], [1.741, 3.272, 9.78], [2.438, 3.859, 6.967], [10.03, 9.43, 7.948], [9.299, 7.081, 8.434], [4.003, 1.39, 0.009], [8.876, 7.524, 4.665], [9.976, 3.562, 7.281], [5.412, 6.015, 3.045], [5.753, 2.104, 6.126], [7.217, 4.131, 1.285], [6.563, 0.306, 1.13], [5.479, 7.42, 5.44], [7.587, 4.866, 3.596], [4.627, 9.898, 3.29], [9.643, 1.756, 9.506], [1.766, 0.862, 9.048], [1.285, 8.287, 9.768], [4.329, 9.221, 9.612], [9.122, 2.389, 4.001], [5.352, 7.041, 7.966], [3.4, 7.211, 2.669], [2.963, 4.429, 2.48], [9.676, 4.252, 2.091], [2.11, 6.049, 4.606], [7.699, 8.97, 6.637], [5.779, 5.981, 0.607], [2.422, 9.407, 7.274], [0.946, 6.244, 1.561], [9.649, 0.108, 5.029], [0.798, 8.12, 5.996], [8.214, 6.799, 1.568], [0.573, 0.304, 1.434], [8.201, 1.717, 6.623], [1.347, 3.36, 4.473], [0.778, 5.864, 7.239], [1.396, 2.653, 2.026], [2.913, 7.024, 7.322], [10.06, 5.555, 4.261], [8.79, 9.478, 0.103], [0.954, 1.446, 6.586], [5.417, 8.345, 1.469], [1.176, 8.305, 3.161], [1.697, 0.686, 3.865], [8.775, 1.965, 1.62], [7.861, 5.441, 6.367], [7.25, 0.248, 8.56], [5.292, 4.098, 8.011], [4.416, 4.032, 0.462], [9.641, 4.672, 9.79], [6.808, 2.507, 9.549]], "Ti": [[7.819, 1.191, 10.151], [7.368, 8.723, 1.474], [5.007, 7.838, 3.66], [0.44, 10.03, 9.878], [8.058, 9.153, 4.608], [6.705, 0.594, 6.782], [9.935, 0.797, 3.039], [4.163, 8.285, 6.487], [3.187, 2.801, 0.907], [5.163, 7.55, 9.82], [1.021, 7.639, 7.832], [4.542, 0.052, 1.301], [6.018, 5.579, 7.107], [5.349, 1.466, 4.145], [4.098, 5.69, 1.736], [8.212, 8.724, 8.418], [1.157, 4.6, 3.241], [6.212, 4.183, 9.817], [4.302, 3.191, 6.538], [2.518, 5.558, 6.266], [9.158, 5.202, 7.989], [1.521, 2.588, 7.998], [2.04, 7.694, 1.309], [3.483, 0.28, 8.46], [9.61, 2.299, 5.816], [0.081, 2.997, 0.643]]}}, "run_times": ["melt and quench on the learned potential PET-MAD-S 1.6 (with VASP's single points, to correct its pressure), 6 runs (98 to 103 atoms): 6,592 to 8,913 s each on 4 vCPUs (AMD EPYC, Intel Xeon).", "r²SCAN+rVV10 relaxation in VASP, 6 runs (98 to 103 atoms): 722 to 7,305 s each on 16 vCPUs (AMD EPYC, Intel Xeon).", "r²SCAN response to a field in VASP, 4 runs (98 to 103 atoms): 730 to 1,692 s each on 16 vCPUs (AMD EPYC).", "r²SCAN+rVV10 force constants in VASP, 4 runs (98 to 103 atoms): 522 to 2,544 s each on 16 vCPUs (AMD EPYC, Intel Xeon).", "r²SCAN+rVV10 elastic constants in VASP, 6 runs (98 to 103 atoms): 2,215 to 3,541 s each on 16 vCPUs (AMD EPYC).", "HSE06 levels in VASP, 4 runs (98 to 103 atoms): 117 to 280 s each on 16 vCPUs (AMD EPYC).", "r²SCAN optical spectrum in VASP, 4 runs (98 to 103 atoms): 497 to 836 s each on 16 vCPUs (AMD EPYC)."]}